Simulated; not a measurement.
{"step": "Ir(EtCp)(cod)* → Ir(cyclo[C(CHCH3)CHCHCHCH])(cod)* + H*", "covered_by": "CO*, 14 in the cell, or 7.7 a nm²", "abbreviations": {"EtCp": "ethylcyclopentadienyl, C7H9", "cod": "1,5-cyclooctadiene, C8H12"}, "face": "Ir(211)", "about": "Part of a network of reactions for the thermal atomic layer deposition of Ir on itself. The slab was cut from the crystal at rev-vdW-DF2's lattice (a = 3.859 Å), and is 8.5 Å thick, with its lowest 50% of atoms held. It has (111) terraces three atoms wide, between (100) steps. In rev-vdW-DF2's tests of this slab with Cl, CO and an adatom, a finer k-mesh than the energies' moved an energy of adsorption by up to 0.008 eV (0.4%), a wider cell (where the site was the same) by 0.009 eV (0.5%), and more held layers by 0.02 eV (1.2%), where the percentages are of those energies' mean size.", "method": "Plane-wave PAW DFT in our DFT code. rev-vdW-DF2 made the structures and vibrations, from starts that learned potentials proposed, and r²SCAN+rVV10, optB88-vdW and RPBE are single points on those structures. optB88-vdW is close kin to rev-vdW-DF2, so their agreement shows little. RPBE has no dispersion, so it binds large fragments too weakly, to the slab and to each other. A star marks what is adsorbed. Energies are electronic, with no zero-point energy unless they say so. PET-MAD ran with D3 dispersion. The slab is Ir120, with its lowest 60 atoms held, in a cell of 1.82 nm² by 30 Å, with a dipole correction. Its k-mesh is 2×2 shifted for structures and 2×2 shifted for energies, which are extrapolated from a Gaussian smearing of 0.2 eV. Each energy had a search for lower electronic states. rev-vdW-DF2's also tested for a magnet, and the other methods have spin only where it found one. In a bond or a structure the slab's atoms are marked (s) and the layer's (l), and z is from the slab's highest atom under the layer alone. Atoms count as bonded within 1.22 times the sum of their covalent radii plus 0.1 Å, and hollows of different stacking aren't told apart. Wavenumbers are with the slab held still, so by the reduced mass the stretch of a bond to one of its atoms is too low, by up to about half where that atom is much the lighter. The layer is held still too, so the stretch of a heavy atom's bond to one of its light atoms can be several times too low. The layer's copies are spectators, and whatever the equation names is added to them. Every structure has that same count, which stay whole on the slab but are arranged anew, and its energy is taken against the layer alone, as its own search arranged it, which needn't be the lowest way. What is added can squeeze the spectators into the rest of a small cell, which can cost more than on a wide face at this coverage. Only a metal atom that is added, bare or in a complex, may bond to spectators, and not if one of its ligands is their like. Any other bond to one counts as another species, and so as another step. Whether such a layer would form, or last at a process's temperature, isn't tested here. Each reactant and product is at its lowest found, in a cell of its own with the whole layer. But Ir(EtCp)(cod)* was sought by landing the free molecule, so a lower form may lie behind a barrier. A path may pass through such a form, and the values still count from the given one.", "the_layer_alone_in_rev-vdW-DF2": {"copies_by_their_bonds": {"C to 1 Ir": 14}}, "search": "The learned potential PET-MAD began 18 scans and 40 guesses with the bonds half made, tried tops in 64 further arrangements of the spectators, and refined the lowest. A further search put DFT's top on the clean face among the spectators. DFT tried only the lowest few paths, and a lower one may exist. Moves between sites, of the spectators too, are taken to be faster than the step.", "known_errors": ["Against 15 barriers of small molecules on Ru, Rh, Ir and NiAl, derived from measurements (three are those of functionals that match molecular beams, one of them RPBE), the mean absolute error was 0.41 eV (46% of the mean size) in rev-vdW-DF2, 0.50 (55%) in r²SCAN+rVV10, 0.35 (39%) in optB88-vdW and 0.16 (18%) in RPBE. On average rev-vdW-DF2 put the 7 from the gas 0.56 eV (77%) too low, the 5 splittings on the surface 0.29 eV (31%) too low and the 3 recombinations 0.28 eV (22%) too high. In rev-vdW-DF2, 29 differences between them of over 0.2 eV (0.87 on average) were 58% off, and 86% had the right sign. So rev-vdW-DF2 missed our pass mark (0.2 eV and 25%, with differences under 50% off and 85% right in sign). RPBE met it. Trends between faces are barely tested. No measured case had a halogen, a precursor or a large ligand, or was on Mo or a silicide.", "In all 26 whole reactions that were checked against tabulated enthalpies (of metal halides, carbonyls and RuO₄), all four methods put the way from the gaseous precursor to the film too far uphill, by a mean 1.6 to 1.9 eV a molecule (47% to 57% of the mean size). Their spread doesn't show this error, and how it's shared among the steps is unknown.", "That check is of clean faces. Among spectators only two values were checked, water's binding among O on Ru and CO's barrier to burning among O on Rh (with 0.44 of a layer, against the measured 0.5), and the mean absolute error was 0.18 eV (20% of the mean size) in rev-vdW-DF2, 0.33 (37%) in r²SCAN+rVV10, 0.18 (21%) in optB88-vdW and 0.27 (30%) in RPBE. These are too few for a pass.", "A lower arrangement may exist. A fragment that is no step's reactant has seldom had such a start.", "Of 161 random states and tops on covered faces, a search twice as long from another seed found one lower by over 0.1 eV for 29 (18%), by 1.12 eV at most, and only a higher one for 25. It found one for 1 of the 2 that had none.", "In 14 random cases with no spin in the narrower cells, VASP's r²SCAN+rVV10 gave the saddles' heights over their two ends within 0.008 eV of this program's on average (1.0% of their mean size), and 0.04 eV at worst."], "outcome": "The top is a saddle that was converged on DFT's forces, with a negative curvature along its mode. DFT relaxations from its two sides gave the structures before and after it. Those could stop at 0.05 eV/Å, so either may be a shelf and no true minimum.", "top_above_the_reactants_eV": {"covered": {"rev-vdW-DF2": 0.61, "r²SCAN+rVV10": 0.53, "optB88-vdW": 0.67, "RPBE": 1.16, "range": "0.63 eV, 85% of their mean size (0.14 eV without RPBE)"}, "clean": {"rev-vdW-DF2": 0.73, "r²SCAN+rVV10": 0.7, "optB88-vdW": 0.81, "RPBE": 0.81}}, "top_above_the_free_molecule_eV": {"covered": {"rev-vdW-DF2": -1.27, "r²SCAN+rVV10": -1.78, "optB88-vdW": -1.4, "RPBE": 1.94, "range": "3.72 eV, 233% of their mean size (0.51 eV without RPBE)", "signs": "differ, but only by RPBE's"}, "clean": {"rev-vdW-DF2": -3.62, "r²SCAN+rVV10": -4.44, "optB88-vdW": -3.35, "RPBE": 0.2}}, "rise_of_the_top_from_the_clean_face_eV": {"rev-vdW-DF2": 2.34, "r²SCAN+rVV10": 2.66, "optB88-vdW": 1.95, "RPBE": 1.74, "range": "0.92 eV, 42% of their mean size (0.71 eV without RPBE)", "signs": "agree"}, "rates": {"about": "By transition-state theory, at kT/h over the highest in free energy of the top and the two sides, with no tunnelling, diffusion or count of equivalent paths. Where two fragments meet, a constant is per site, and is to be multiplied by both coverages. The adsorbate's atoms vibrate harmonically on a rigid slab, with imaginary modes and those under 50 cm⁻¹ raised to that, which understates the entropy of what is loosely bound. They leave out the layer's own vibrations and the entropy of its arrangements. The products apart have no energy here, so no rise to them is counted.", "°C": [200, 300, 400], "forward": {"rev-vdW-DF2_zero_point_change_to_the_top_eV": -0.17, "rev-vdW-DF2_prefactor_over_the_top_at_300_°C_per_s": "3.0e+12", "log10_rate_constant_per_s": {"rev-vdW-DF2": [7.7, 8.6, 9.2], "r²SCAN+rVV10": [8.5, 9.2, 9.8], "optB88-vdW": [7.0, 8.0, 8.7], "RPBE": [1.8, 3.7, 5.1], "range": [6.7, 5.5, 4.7], "range_without_RPBE": [1.5, 1.2, 1.1]}}, "from_the_gas": {"about": "Of an ideal gas that is trapped at every collision, and then either leaves or takes this step, on 15 sites a nm². It assumes a free way to where the path begins, which may be a ready hole in the layer, so the real chance may be orders of magnitude lower.", "collisions_per_site_and_s_at_10_Pa": [4100.0, 3700.0, 3400.0], "log10_chance_per_collision_if_the_way_in_is_free": {"rev-vdW-DF2": [0.0, 0.0, 0.0], "r²SCAN+rVV10": [0.0, 0.0, 0.0], "optB88-vdW": [0.0, 0.0, 0.0], "RPBE": [-26.1, -22.6, -20.0], "range": [26.1, 22.6, 20.0], "range_without_RPBE": [0.0, 0.0, 0.0]}}}, "in_rev-vdW-DF2": {"apart": {"Ir(EtCp)(cod)*": "C to 1 Ir (×3)"}, "along_the_path": {"before": {"eV_against_the_top_on_the_structures_mesh": -0.57, "parting_C6–H7_Å": 1.11, "bonded": "C to 1 Ir (×3)"}, "top": {"eV_against_the_top_on_the_structures_mesh": 0.0, "parting_C6–H7_Å": 1.68, "bonded": "H to 1 Ir; C to 1 Ir (×4)"}, "after": {"eV_against_the_top_on_the_structures_mesh": -0.24, "parting_C6–H7_Å": 2.86, "bonded": "H to 1 Ir; C to 1 Ir (×4)"}}, "at_the_top": {"bonds_to_the_slab_Å": {"H7–Ir(s)": [1.69], "C10–Ir(s)": [2.31], "C12–Ir(s)": [2.17], "C14–Ir(s)": [2.18], "C16–Ir(s)": [2.28]}, "own_bonds_Å": {"C2–C6": 1.49, "Ir1–C9": 2.27, "C6–C9": 1.4, "Ir1–C10": 2.31, "C9–C10": 1.47, "Ir1–C12": 2.42, "C10–C12": 1.49, "Ir1–C14": 2.43, "C12–C14": 1.49, "Ir1–C16": 2.31, "C9–C16": 1.46, "C14–C16": 1.48, "Ir1–C18": 2.12, "Ir1–C20": 2.12, "C18–C20": 1.43, "C20–C22": 1.51, "C22–C25": 1.54, "Ir1–C28": 2.13, "C25–C28": 1.52, "Ir1–C30": 2.11, "C28–C30": 1.44, "C30–C32": 1.51, "C18–C35": 1.52, "C32–C35": 1.54}, "bader_charge_e": 0.56, "bader_charges_e": {"Ir1": 0.53, "C2": 0.02, "C6": -0.01, "C9": -0.04, "C10": -0.19, "C12": -0.13, "C14": -0.13, "C16": -0.2, "C18": -0.08, "C20": -0.07, "C22": 0.05, "C25": 0.05, "C28": -0.08, "C30": -0.07, "C32": 0.06, "C35": 0.05}, "work_function_eV": {"the_layer_alone": 6.36, "with_it": 4.88}, "wavenumbers_cm-1": "392i 27 32 47 58 74 87 114 125 161 168 174 188 212 248 254 289 308 319 350 382 392 403 469 482 487 501 512 519 576 615 652 676 683 696 744 777 784 797 804 817 823 827 843 865 890 896 901 909 936 949 962 963 974 985 991 993 1004 1024 1059 1072 1079 1145 1156 1167 1172 1197 1206 1215 1222 1239 1264 1281 1285 1286 1314 1320 1332 1349 1350 1352 1372 1405 1411 1420 1427 1432 1435 1442 1468 1558 2905 2910 2916 2956 2963 2969 2976 2977 2992 2999 3003 3009 3028 3035 3036 3096 3123 3141 3169 3176", "to_the_nearest_spectators_Å": ["H17–C(l) 2.33", "H8–O(l) 2.39", "H11–C(l) 2.43"], "structure_Å": "Ir1 0.00 0.00 4.04; C2 -3.88 0.69 2.69; H3 -4.50 0.49 3.57; H4 -4.57 0.79 1.84; H5 -3.38 1.66 2.82; C6 -2.92 -0.43 2.45; H7 -2.95 -0.59 0.78; H8 -3.29 -1.45 2.62; C9 -1.54 -0.25 2.39; C10 -0.51 -1.28 2.19; H11 -0.64 -2.31 2.51; C12 0.78 -0.64 1.84; H13 1.76 -1.07 2.06; C14 0.54 0.83 1.82; H15 1.32 1.56 2.00; C16 -0.88 1.04 2.18; H17 -1.33 1.98 2.47; C18 -0.38 1.29 5.67; H19 -1.20 1.97 5.40; C20 0.90 1.59 5.11; H21 0.96 2.47 4.46; C22 2.23 1.18 5.71; H23 3.00 1.35 4.94; H24 2.49 1.84 6.56; C25 2.25 -0.30 6.13; H26 3.27 -0.69 6.06; H27 1.95 -0.41 7.19; C28 1.33 -1.14 5.25; H29 1.85 -1.85 4.60; C30 -0.03 -1.44 5.58; H31 -0.42 -2.39 5.18; C32 -0.74 -0.94 6.81; H33 -0.40 -1.50 7.70; H34 -1.81 -1.17 6.70; C35 -0.56 0.58 7.01; H36 -1.44 0.99 7.52; H37 0.30 0.79 7.66; Ir(s) -2.42 -0.53 -0.82; Ir(s) 0.04 -1.42 -0.04; Ir(s) -0.49 1.24 -0.06; C(l) -0.46 4.01 1.73; O(l) -5.40 -2.56 2.80; C(l) 1.05 -3.87 1.75"}}, "notes": ["Ir(EtCp)(cod)* is bound differently on the clean face (Ir to 5 Ir; C to 1 Ir (×5)), so the two faces' values are of unlike states.", "The two faces' tops are bound in unlike ways, so their difference includes a change of path.", "In RPBE the reactant lies above the free molecule at this structure, so barriers and rates from that state mean little there."], "doubts": ["The barrier to getting through the layer from the gas has no estimate here, and may be what limits this step."], "notes_on_the_results": {"doubts": ["Ir(EtCp)(cod)* on the clean face has a ring that lies on the slab, and holds its Ir by only one carbon, so it's well on the way to splitting."]}, "run_times": ["a search for a fragment's layers with the learned potential PET-MAD (196 atoms): 5,091 s on 16 vCPUs (AMD EPYC).", "anneals by molecular dynamics, and relaxations with a learned potential, and not DFT (148 atoms): 40 s on one shared H100.", "relaxations with a learned potential, and not DFT (148 atoms): 1 s on one shared H100.", "rev-vdW-DF2 relaxation of a slab in our DFT code, 4 runs (148 atoms): 504 to 1,521 s each on 16 vCPUs (AMD EPYC, Intel Xeon).", "rev-vdW-DF2 single point on a slab in our DFT code, with a search for lower electronic states, 3 runs (148 atoms): 193 to 638 s each on 16 vCPUs (AMD EPYC, Intel Xeon).", "a search for a fragment's poses with the learned potential PET-MAD (157 atoms): 911 s on 16 vCPUs (AMD EPYC).", "a search for a step's saddles with the learned potential PET-MAD, 3 runs (157 to 185 atoms): 1,600 to 2,676 s each on 16 vCPUs (AMD EPYC, Intel Xeon).", "a search for a fragment's poses among spectators with the learned potential PET-MAD (185 atoms): 801 s on 16 vCPUs (AMD EPYC).", "rev-vdW-DF2 search for a saddle and its ends in our DFT code, with the learned potential PET-MAD choosing the steps (185 atoms): 8,578 s on 16 vCPUs (Intel Xeon).", "r²SCAN+rVV10 single point on a slab in our DFT code, with a search for lower electronic states, 2 runs (148 to 185 atoms): 359 to 937 s each on 16 vCPUs (AMD EPYC, Intel Xeon).", "optB88-vdW single point on a slab in our DFT code, with a search for lower electronic states, 2 runs (148 to 185 atoms): 120 to 264 s each on 16 vCPUs (AMD EPYC, Intel Xeon).", "RPBE single point on a slab in our DFT code, with a search for lower electronic states, 2 runs (148 to 185 atoms): 79 to 220 s each on 16 vCPUs (AMD EPYC, Intel Xeon).", "a run of our DFT code that needed more memory (185 atoms): 1,660 s on 16 vCPUs (Intel Xeon).", "rev-vdW-DF2 single point on a slab in our DFT code, with a search for lower electronic states (185 atoms): 366 s on 32 vCPUs (AMD EPYC).", "rev-vdW-DF2 force constants of an adsorbate by finite differences in our DFT code, 7 runs (185 atoms): 1,573 to 4,822 s each on 16 vCPUs (AMD EPYC, Intel Xeon)."]}